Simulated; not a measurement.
{"formula": "C11H11N3S2", "space_group": "P-1", "property": "refractive index and optical absorption", "method": {"name": "r²SCAN+rVV10 by independent particles, moved to HSE06's gap, without excitons, local fields, phonons or spin–orbit coupling", "program": "dft", "known_error": "In our tests on three crystals of molecules or rare-gas atoms the refractive index was 6 to 9% too high, partly because their relaxed cells are denser than the measured ones."}, "notes": ["Local fields, which are strong in a molecule or a molecular ion, would lower the index most along its bonds, and can halve the birefringence.", "The onsets rest on HSE06's gap, which is too narrow in such crystals, and leave out excitons, which lower a real edge and so take back much of that error, or reverse it. In our two tests, that gap lay 0.3 and 0.4 eV above the measured edge of absorption.", "Coordinates of k are in the reciprocal axes of the conventional cell.", "The remaining notes are on the crystal's structure and ground state.", "In a crystal of molecules, the gap in r²SCAN+rVV10 was typically 35 to 45% narrower than by G₀W₀ in our tests."], "values": {"refractive_index_at_long_wavelengths": 1.9, "electronic_permittivity": 3.59, "refractive_index_at_589_nm": 1.97, "refractive_index_at_589_nm_by_polarisation": {"at 54° from c": 1.7, "at 29° from a": 2.03, "at 35° from b": 2.15}, "birefringence_at_long_wavelengths": 0.383, "birefringence_at_589_nm": 0.456, "abbe_number": 15, "onset_of_direct_absorption_at_1_per_μm_eV": 3.78, "onset_above_band_gap_eV": 0.1, "onset_of_direct_absorption_at_10_per_μm_eV": 3.91, "direct_absorption_at_589_nm_per_μm": 0, "efficiency_of_an_ideal_solar_cell_0.5_μm_thick_by_direct_absorption_percent": 0.3}, "structure": {"cell": {"a": 5.649, "b": 8.684, "c": 11.762, "alpha": 105.93, "beta": 95.56, "gamma": 94.67}, "sites": [["C", "2i", 0.0085, 0.1981, 0.1278], ["C", "2i", 0.072, 0.2934, 0.4979], ["C", "2i", 0.1009, 0.7728, 0.3395], ["C", "2i", 0.0816, 0.1321, 0.6722], ["C", "2i", 0.1046, 0.6922, 0.4267], ["C", "2i", 0.2361, 0.0288, 0.8371], ["C", "2i", 0.2555, 0.1997, 0.5113], ["C", "2i", 0.2618, 0.1193, 0.5983], ["C", "2i", 0.2921, 0.4241, 0.1307], ["C", "2i", 0.3543, 0.3426, 0.2107], ["C", "2i", 0.4262, 0.6172, 0.7013], ["H", "2i", 0.092, 0.0345, 0.2545], ["H", "2i", 0.0665, 0.3533, 0.4282], ["H", "2i", 0.24, 0.7642, 0.2815], ["H", "2i", 0.2478, 0.6189, 0.4354], ["H", "2i", 0.3122, 0.9155, 0.9652], ["H", "2i", 0.2998, 0.5284, 0.72], ["H", "2i", 0.4014, 0.0436, 0.6074], ["H", "2i", 0.3392, 0.7251, 0.7016], ["H", "2i", 0.39, 0.5275, 0.1156], ["H", "2i", 0.3923, 0.1868, 0.4517], ["H", "2i", 0.4703, 0.567, 0.6108], ["N", "2i", 0.0655, 0.0379, 0.7527], ["N", "2i", 0.192, 0.214, 0.2084], ["N", "2i", 0.1851, 0.9175, 0.8967], ["S", "2i", 0.0205, 0.3402, 0.0488], ["S", "2i", 0.501, 0.1452, 0.8752]], "relaxed_in": "r²SCAN+rVV10", "starting_structure": "a measured one from the Crystallography Open Database"}, "ground_state": {"method": "r²SCAN+rVV10", "program": "dft", "energy_above_hull_meV_per_atom": 190, "magnetic_order": "none"}, "notes_on_the_results": {"notes": ["Every transition is moved up by 0.73 eV, which makes the least direct gap 3.76 eV, as in HSE06. The band gap in HSE06 is 3.68 eV, and without phonons nothing is absorbed between the two.", "The transition across r²SCAN+rVV10's least direct gap, at the zone-boundary point k = (0.5, 0, 0), is forbidden or nearly so: its Kane energy 2|p|²/m is under 0.01 eV. The first transition at that point whose mean Kane energy is 1 eV or more lies 0.15 eV higher.", "Some polarisation reaches 1 per μm at 3.77 eV, and at 4.01 eV all of them do, a spread of 0.24 eV. The first polarisation lies at 31° from b and the last at 51° from c, 78° apart.", "Up to 11 eV, the mean ε₂, smoothed by 0.1 eV, has 6 peaks, of which the lowest in energy and the most prominent are 6.4 at 4.1 eV, 2.5 at 5.4 eV, 5.0 at 6.2 eV and 2.2 at 8.7 eV.", "The remaining notes are on the crystal's structure and ground state.", "Its volume ends 7% smaller than in the measured structure from which it began. The calculation leaves out thermal and zero-point expansion."]}, "run_times": {"this_property": ["HSE06 single point with band energies (54 atoms, 20 k-points, bands at 7 k-points): 32 s on 32 vCPUs (Intel Xeon).", "r²SCAN+rVV10 single point with independent-particle optics (54 atoms, 36 k-points, 18-point k-mesh for the optics, 214 bands, k·p interpolation between the k-points): 60 s on 16 vCPUs (Intel Xeon).", "r²SCAN+rVV10 single point with independent-particle optics (54 atoms, 36 k-points, 1 k-point for the optics, 76 empty bands): 52 s on 16 vCPUs (Intel Xeon).", "Together these used 47 vCPU-minutes."]}}